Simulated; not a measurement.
{"formula": "Ni7PdPt4", "space_group": "P-1", "property": "band gap", "method": {"name": "HSE06, without phonons or spin–orbit coupling", "program": "dft", "known_error": "In our tests HSE06 closed several narrow gaps, of up to 0.3 eV, and an optical one of 0.75 eV. A zero can also be false where the real crystal has a lower symmetry."}, "notes": ["The remaining notes are on the crystal's structure and ground state.", "r²SCAN can give a metal moments that are too large, or that the real one lacks, and can choose the wrong order."], "structure": {"cell": {"a": 5.205, "b": 5.846, "c": 5.862, "alpha": 73.15, "beta": 78.33, "gamma": 64.31}, "sites": [["Ni", "1a", 0, 0, 0], ["Ni", "2i", 0.1666, 0.3338, 0.6713], ["Ni", "2i", 0.2465, 0.502, 0.9967], ["Ni", "2i", 0.4131, 0.8346, 0.6647], ["Pd", "1d", 0.5, 0, 0], ["Pt", "2i", 0.0841, 0.1779, 0.3307], ["Pt", "2i", 0.3317, 0.6582, 0.3226]], "relaxed_in": "r²SCAN", "starting_structure": "a calculated one from the Alexandria database"}, "values": {"band_gap_eV": 0.0}, "ground_state": {"method": "r²SCAN", "program": "dft", "energy_above_hull_meV_per_atom": 41, "band_gap_eV": 0.0, "band_gap_with_spin_orbit_eV": 0.0, "magnetic_order": "ferromagnetic"}, "notes_on_the_results": {"notes": ["Neither spin has a gap at the Fermi level in HSE06."]}, "run_times": {"this_property": ["HSE06 single point with band energies (12 atoms, 112 k-points, bands at 15 k-points, spin-polarised): 2.7 min on 16 vCPUs (Intel Xeon).", "HSE06 single point (12 atoms, 112 k-points, spin-polarised): 4.1 min on 16 vCPUs (AMD EPYC).", "Together these used 1.8 vCPU-hours."]}}